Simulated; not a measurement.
{"formula": "Tl5Po2Cl", "space_group": "I4/mcm", "property": "Bader charges", "method": {"name": "r²SCAN+rVV10, with Bader's analysis of the density", "program": "our DFT code", "known_error": "In our tests on over 100 crystals, our DFT code's and VASP's mean charges of an element differed by 0.01 e in the median, and by about 0.3 e at most, in perchlorates, where our DFT code's match a calculation with all the electrons."}, "notes": ["Sites are numbered by element in the order of the structure's list, and are given only where an element's atoms differ by 0.05 e or more.", "A Bader charge is not an oxidation state: in a salt it's usually smaller, and in an alloy it also counts how the atoms share the space.", "Our own script averages the atoms' charges, and gives any maximum of the density on a bond between two like atoms of a non-metal or metalloid to those atoms.", "The values leave out spin–orbit coupling.", "The remaining notes are on the crystal's structure and ground state.", "Nearly all the compounds of Po from which the hull is built are copies of like elements' compounds, so a missing competing phase is likelier than usual.", "Without spin–orbit coupling, the gap in r²SCAN+rVV10 of a compound of Pb, Bi or Po can be far wider than the real one, as it is in PbTe and Bi₂Te₃."], "values": {"mean_charges_e": {"Tl": 0.39, "Po": -0.6, "Cl": -0.75}, "charges_of_unlike_sites_e": {"Tl1": 0.45, "Tl2": 0.38}, "mean_basin_volumes_Å3": {"Tl": 30.5, "Po": 39.9, "Cl": 32.0}}, "structure": {"cell": {"a": 9.139, "c": 12.647}, "sites": [["Tl", "4c", 0, 0, 0], ["Tl", "16l", 0.1488, 0.6488, 0.1595], ["Po", "8h", 0.3457, 0.8457, 0], ["Cl", "4a", 0, 0, 0.25]], "relaxed_in": "r²SCAN+rVV10", "starting_structure": "a guess, made by putting other elements into another crystal's structure, with its cell estimated from like compounds, by learned potentials and a fit to DFT's volumes"}, "ground_state": {"method": "r²SCAN+rVV10", "program": "our DFT code", "energy_above_hull_meV_per_atom": 0, "magnetic_order": "none"}, "run_times": {"this_property": ["Our DFT code, r²SCAN+rVV10 single point with Bader charges (16 atoms, 192 k-points): 21 s on 16 vCPUs (Intel Xeon)."]}}